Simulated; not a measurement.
{"subject": "Diffusion of one Os adatom on Si(111), with one Cl on each top Si atom", "series": ["Adatoms on Si(111), with one Cl on each top Si atom, in which the adatom changes"], "substrate": "The cell has Cl₉H₉Si₅₄ and one adatom, in 11.53 × 11.53 Å at 120°, and is 26.1 Å high. The slab was cut from the bulk crystal, with 3 bilayers and an H-capped back. The lowest bilayer and its H are held. Its lattice constants are r²SCAN+rVV10's. The clean slab was relaxed in each semilocal method, also from one random shake, which found nothing lower by over 0.02 eV.", "method": {"r²SCAN+rVV10": "Plane-wave PAW in the DFT code, with a cutoff of 570 eV (the middle of a smooth one), 2 × 2 k-points centred on Γ, Gaussian smearing of 0.01 eV extrapolated to zero, and a dipole correction. Spin is collinear, with a free moment. Each site and saddle is converged to 0.03 eV/Å on DFT's own forces, and each saddle's DFT curvature along its path is negative or nearly zero, unless a doubt says otherwise. Forces had an SCF tolerance of 1e-6 eV an atom, which is looser than the default. Each energy had the default, and the program's search for lower electronic states.", "rev-vdW-DF2": "Converged in the same way in the same cell, with a cutoff of 510 eV. r²SCAN+rVV10's points didn't give its barriers, so it had a search of its own, from those paths.", "PBEsol": "Converged in the same way in the same cell, with a cutoff of 510 eV. r²SCAN+rVV10's points didn't give its barriers, so it had a search of its own, from those paths.", "HSE06+D3(BJ)": "Single points on r²SCAN+rVV10's structures, at 510 eV, with the search for lower electronic states. D3 has its published weights, under which its coefficients can jump along a path, so the barriers are HSE06's without it. Only each route's highest saddle was repeated.", "search": "The learned potential PET-MAD-S v1.6.0, corrected to this case's 71 r²SCAN+rVV10 points, proposed the structures. From 8 unlike places it found 2 sites and traced 3 paths between sites. Exchange with the surface's atoms isn't covered. Every energy here is DFT's, but which sites a saddle joins, and the stability of each point in other directions, rest on that corrected potential. Two uncorrected potentials also relaxed starts on and between the surface's caps. DFT tried 4 proposals of theirs, which gave a site under the lowest until then. One more round let routes stop at minima beneath the surface that lie above the lowest site, and gave no clearly lower route on the corrected potential.", "left_out": "The energies have no zero-point or thermal part, and no spin–orbit coupling. The cell is neutral, and the surface has no defects but those named."}, "known_errors": ["Against 87 measured barriers on flat faces, mostly of metals, r²SCAN+rVV10's median error is 26% (0.08 eV), more often too high than too low, which misses our mark of 20%. Between cases that share an adatom or a substrate and differ by over 0.1 eV, it has the right order in 169 of 186 pairs, with a mean error of 47% of the mean difference. The measurements have errors too, and those of different laboratories sometimes differ severalfold. Only 9 of them aren't on metals (Ge(001), Si(001), TiO2(110), graphene), and there the median error is 31% (0.09 eV), or 26% in PBEsol.", "Against 26 measured adsorption energies of metal atoms, nearly all on metals, r²SCAN+rVV10's median error is 26% (0.53 eV; always guessing the measured median gives 15%), and it binds too strongly in 21. That misses our mark of 10%.", "A harder search from other starts, begun on another potential, was made for 19 random cases of this sort (4 slower ones, on the less symmetric faces above all, had not ended, and may do worse). It changed 1 of 18 barriers by over 0.03 eV (+0.12 eV), and 3 more had a value in only one of the searches. Rearranged structures are only met by chance, and it met one over 0.1 eV below the usual search's lowest in 4 of those cases. In one its lowest site was 0.1 eV (3%) lower.", "Thicker or wider slabs of this sort weren't tried with an adatom."], "meanings": "An adsorption energy is from the clean slab and the free atom, and is negative where the atom binds. A barrier for hopping is the highest saddle on the lowest route that was found from the adatom's lowest site to a copy of it, less that site's energy. A structure counts as rearranged, and not as a site, if an atom of the slab has left its place, or if the adatom lies over 2 Å below where it would touch the slab from above (by covalent radii). The capping Cl isn't counted in that height, so a site may lie between the caps or under them. At a site no such Cl has come off the slab.", "doubts": ["Some of these results are doubtful; see the notes after them."], "energies_eV": {"barrier for hopping, in the easiest direction": {"PBEsol": 1.286}, "adsorption energy": {"r²SCAN+rVV10": -5.097, "rev-vdW-DF2": -5.329, "PBEsol": -6.308, "HSE06+D3(BJ)": -4.533}, "adsorption energy in the rearranged structure": {"r²SCAN+rVV10": -5.776}}, "not_found": ["The barrier for hopping in the easiest direction isn't given in r²SCAN+rVV10 and HSE06, as r²SCAN+rVV10's lowest route climbs out of the top bilayer, in which the atom lies. That route's top lies 1.40 and 1.20 eV above the site.", "The barrier for hopping in the easiest direction isn't given in rev-vdW-DF2, as rev-vdW-DF2's lowest route climbs out of the top bilayer, in which the atom lies. That route's top lies 1.35 eV above the site."], "agreement_between_methods": ["They agree on the sign of each energy that more than one of them gives."], "sites_and_saddles_in_r²SCAN+rVV10": {"lowest site": {"nearest_neighbours_A": "3 Si at 2.35, 3 Si at 2.38", "height_over_the_clean_slab's_outermost_atom_A": -2.05, "most_displaced_atom_of_the_slab": "Cl, by 0.49 Å", "adatom's_Bader_charge_e": -1.38, "adatom's_Hirshfeld_moment_muB": 0.0, "atoms_around_the_adatom_A": "Os 0.00 0.00 0.00; Si 0.00 -2.33 0.26; Si 2.02 1.17 0.26; Si -2.02 1.17 0.26; Si -1.94 -1.12 -0.80; Si 0.00 2.24 -0.80; Si 1.94 -1.12 -0.80; Cl 2.29 1.32 2.29; Cl -2.29 1.32 2.29; Cl 0.00 -2.64 2.29; Si -1.93 -1.12 -3.14; Si 1.93 -1.12 -3.14; Si 0.00 2.23 -3.14; Si 0.00 0.00 -3.90"}, "saddle of the hop, whose barrier isn't given": {"nearest_neighbours_A": "1 Si at 2.23, 1 Si at 2.28, 1 Si at 2.35, 1 Cl at 2.57", "height_over_the_clean_slab's_outermost_atom_A": -1.27, "most_displaced_atom_of_the_slab": "Cl, by 0.54 Å", "adatom's_Hirshfeld_moment_muB": 0.63, "cell's_moment_muB": 1.0, "highest_filled_and_lowest_empty_level_at_the_sampled_k_points_from_the_vacuum_eV": {"HSE06+D3(BJ)": [-5.0, -4.69]}, "adatom's_rough_share_of_the_motion_along_the_path": 0.7, "atoms_around_the_adatom_A": "Os 0.00 0.00 0.00; Si -1.43 -0.60 -1.60; Si 0.84 -1.99 -0.73; Si -1.21 1.85 -0.81; Cl 1.02 -1.87 1.44; Cl -1.15 1.86 1.37; Si 2.43 -0.54 -1.54; Si 2.30 1.65 -0.75; Cl 2.48 1.73 1.33; Si 0.60 3.00 -1.62; Si -3.32 -1.63 -0.80; Cl -3.25 -1.61 1.26; Si -1.36 -0.55 -3.93"}, "other site 1": {"energy_over_the_lowest_site_eV": 0.095, "nearest_neighbours_A": "1 Si at 2.18, 2 Si at 2.38", "height_over_the_clean_slab's_outermost_atom_A": -1.56, "most_displaced_atom_of_the_slab": "Cl, by 1.35 Å, with its neighbours 1 Si at 2.05 Å", "adatom's_Hirshfeld_moment_muB": 0.0, "highest_filled_and_lowest_empty_level_at_the_sampled_k_points_from_the_vacuum_eV": {"r²SCAN+rVV10": [-5.57, -4.61]}, "atoms_around_the_adatom_A": "Os 0.00 0.00 0.00; Si -1.85 1.07 0.43; Si 0.37 1.94 -1.34; Si -1.50 -1.29 -1.34; Si 2.34 0.99 -0.68; Si 0.31 -2.52 -0.68; Cl 0.19 -2.20 1.45; Cl 2.00 0.94 1.45; Si 2.25 -1.30 -1.31; Cl -2.54 1.47 2.31; Si -3.43 1.98 -1.06; Si -1.58 -1.30 -3.66; Si 0.34 2.02 -3.66"}, "rearranged structure": {"energy_over_the_lowest_site_eV": -0.678, "nearest_neighbours_A": "1 Si at 2.24, 2 Si at 2.30, 1 Si at 2.40", "height_over_the_clean_slab's_outermost_atom_A": -1.72, "most_displaced_atom_of_the_slab": "Si, by 2.52 Å, with its neighbours 1 Cl at 2.04, 1 Os at 2.24 Å", "adatom's_Bader_charge_e": -1.51, "adatom's_Hirshfeld_moment_muB": 0.0, "highest_filled_and_lowest_empty_level_at_the_sampled_k_points_from_the_vacuum_eV": {"r²SCAN+rVV10": [-5.54, -4.63]}, "atoms_around_the_adatom_A": "Os 0.00 0.00 0.00; Si 0.00 1.49 1.68; Si -1.75 1.04 -1.06; Si 1.75 1.04 -1.06; Si 0.00 -2.11 -1.14; Si 3.79 0.03 -0.36; Si -3.79 0.04 -0.36; Si -1.89 -3.28 -0.36; Si 1.89 -3.28 -0.36; Si -1.92 3.32 -0.50; Si 1.92 3.32 -0.50; Cl 0.00 1.31 3.72; Cl -1.73 3.26 1.67; Cl 1.73 3.26 1.67; Si 1.90 1.08 -3.43; Si -1.90 1.08 -3.43; Si 0.00 -2.25 -3.47; Cl 3.79 0.01 1.73; Cl -3.79 0.01 1.73; Cl 1.90 -3.31 1.71; Cl -1.90 -3.31 1.71"}}, "in_the_other_searches": {"rev-vdW-DF2": {"lowest site": {"nearest_neighbours_A": "3 Si at 2.36, 3 Si at 2.39", "size_of_the_adatom's_moment_muB": 0.05}, "saddle of the easiest hop": {"nearest_neighbours_A": "1 Si at 2.21, 1 Si at 2.30, 1 Si at 2.35, 1 Cl at 2.54, 1 Cl at 2.56", "size_of_the_adatom's_moment_muB": 0.0}}, "PBEsol": {"lowest site": {"nearest_neighbours_A": "1 Si at 2.20, 2 Si at 2.41, 2 Si at 2.57, 1 Cl at 2.57", "size_of_the_adatom's_moment_muB": 0.0}, "saddle of the easiest hop": {"nearest_neighbours_A": "1 Si at 2.19, 1 Si at 2.29, 1 Si at 2.32, 1 Cl at 2.50, 1 Cl at 2.51", "size_of_the_adatom's_moment_muB": 0.0}}}, "clean_surface": {"band_edges_on_a_Γ_centred_3x3_mesh_from_the_vacuum_eV": {"r²SCAN+rVV10": [-5.93, -4.74], "HSE06+D3(BJ)": [-6.26, -4.64]}, "the_same_at_the_k_points_of_the_adatom's_runs,_which_can_miss_the_edges": {"r²SCAN+rVV10": [-5.93, -4.74], "HSE06+D3(BJ)": [-6.26, -4.64]}}, "free_atom": {"moment_muB": {"r²SCAN+rVV10": 4.0, "rev-vdW-DF2": 4.0, "PBEsol": 4.0, "HSE06+D3(BJ)": 4.0}}, "notes_on_the_results": {"doubts": ["In PBEsol another search's lowest site relaxed into a rearranged structure, 0.37 eV under its own. So its barriers are those of a metastable adatom.", "The search met a structure in which the atom has gone beneath the surface, or displaced or reacted with its atoms, and which is 0.68 eV lower in r²SCAN+rVV10, 0.86 eV lower in rev-vdW-DF2 and 0.37 eV lower in PBEsol. So any barriers are those of a metastable adatom, and the barrier to that structure, which wasn't calculated, may be lower.", "In r²SCAN+rVV10, rev-vdW-DF2 and PBEsol a path between sites that is lower than the hop leads down into a rearranged structure, on the corrected potential. It wasn't counted as a hop, so the atom may well sink or react before it hops, and no rates are given.", "At the lowest site the atom lies within the top layers, with six or more of their atoms around it, so it is no ordinary adatom.", "In r²SCAN+rVV10 the saddle of the hop has partly filled or nearly touching levels, so the energy and moment there may depend on the cell and the k-mesh, and no polaron was sought.", "For the lowest site, the program warned in HSE06+D3(BJ) of uncompensated moments.", "In HSE06+D3(BJ) the lowest site has partly filled or nearly touching levels, so the energy and moment there may depend on the cell and the k-mesh, and no polaron was sought.", "In HSE06+D3(BJ) the spin differs between a site and its saddle. The barrier assumes that it changes freely, and a crossing of the two states elsewhere on the path could lie higher."]}, "run_times": ["r²SCAN+rVV10 relaxation of a clean slab (72 atoms): 63 s on 16 vCPUs (AMD EPYC).", "search for sites and paths on the learned potential PET-MAD-S v1.6.0 (73 atoms): 521 s on 8 vCPUs (AMD EPYC).", "r²SCAN+rVV10 single points that steer the search in the DFT code, 13 runs (73 atoms): 12 to 24 s each on one H100.", "search for sites and paths on the learned potential PET-MAD-S v1.6.0, corrected to the DFT points so far, 15 runs (73 atoms): 70 to 1,863 s each on 8 vCPUs (AMD EPYC, Intel Xeon).", "r²SCAN+rVV10 points that settle a minimum, and its search for lower states, in the DFT code, 10 runs (73 atoms): 33 to 81 s each on one H100.", "r²SCAN+rVV10 points that settle a saddle, and its search for lower states, in the DFT code (73 atoms): 74 s on one H100.", "search for sites between the caps, on the learned potential PET-MAD-S v1.6.0 (73 atoms): 85 s on 16 vCPUs (AMD EPYC).", "search for sites between the caps, on the learned potential PET-OMat-S v1.0.0 (73 atoms): 31 s on 16 vCPUs (Intel Xeon).", "r²SCAN+rVV10 single point of a clean slab, with the search for lower states, in the DFT code (72 atoms): 225 s on 16 vCPUs (Intel Xeon).", "r²SCAN+rVV10 states of a free atom in the DFT code (1 atoms): 363 s on 8 vCPUs (AMD EPYC).", "r²SCAN+rVV10 single point of a clean slab, for its band edges, in the DFT code (72 atoms): 9 s on one H200.", "r²SCAN+rVV10 single points for the adatom's vibrations in the DFT code, 2 runs (73 atoms): 22 to 29 s each on one H100.", "rev-vdW-DF2 relaxation of a clean slab, 2 runs (72 atoms): 29 to 135 s each on 16 vCPUs (AMD EPYC).", "rev-vdW-DF2 single point of a clean slab, with the search for lower states, in the DFT code (72 atoms): 70 s on 16 vCPUs (AMD EPYC).", "rev-vdW-DF2 states of a free atom in the DFT code (1 atoms): 53 s on 8 vCPUs (AMD EPYC).", "rev-vdW-DF2 points that settle a saddle, and its search for lower states, in the DFT code, 2 runs (73 atoms): 45 to 65 s each on one H100.", "rev-vdW-DF2 points that settle a minimum, and its search for lower states, in the DFT code, 5 runs (73 atoms): 42 to 86 s each on one H100.", "rev-vdW-DF2 single points that steer the search in the DFT code, 4 runs (73 atoms): 12 to 19 s each on one H100.", "PBEsol relaxation of a clean slab, 2 runs (72 atoms): 15 to 85 s each on 16 vCPUs (AMD EPYC).", "PBEsol single point of a clean slab, with the search for lower states, in the DFT code (72 atoms): 77 s on 16 vCPUs (AMD EPYC).", "PBEsol states of a free atom in the DFT code (1 atoms): 35 s on 8 vCPUs (AMD EPYC).", "PBEsol points that settle a saddle, and its search for lower states, in the DFT code, 4 runs (73 atoms): 42 to 75 s each on one H100.", "PBEsol points that settle a minimum, and its search for lower states, in the DFT code, 7 runs (73 atoms): 37 to 135 s each on one H100.", "PBEsol single points that steer the search in the DFT code, 10 runs (73 atoms): 13 to 24 s each on one H100.", "search for sites and paths on the learned potential PET-MAD-S v1.6.0, corrected to the DFT points so far, 4 runs (73 atoms): 582 to 1,254 s each on 16 vCPUs (AMD EPYC, Intel Xeon).", "HSE06+D3(BJ) single point of a clean slab, with the search for lower states, in the DFT code (72 atoms): 25 s on one H200.", "HSE06+D3(BJ) states of a free atom in the DFT code (1 atoms): 298 s on 8 vCPUs (AMD EPYC 9755).", "HSE06+D3(BJ) single point of a clean slab, for its band edges, in the DFT code (72 atoms): 11 s on one H200.", "HSE06+D3(BJ) single points, with the search for lower states, in the DFT code (73 atoms): 146 s on one H100."]}